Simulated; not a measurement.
{"formula": "Ni20Al3B6", "space_group": "Fm-3m", "property": "electric field gradients and quadrupole couplings", "method": {"name": "r²SCAN", "program": "our DFT code", "known_error": "In our tests on 74 crystals, 83 quadrupole couplings of various elements lay typically 10% from the measured ones, and within 25% four times in five, though small ones can be far off."}, "notes": ["The gradients are for atoms at rest. Vzz is the tensor's principal value of largest size. A coupling is the size of eQVzz/h, for the isotope's tabulated quadrupole moment Q (Stone, IAEA, INDC(NDS)-0833, 2021). A site's number counts its element's sites in the structure's order."], "caution": "Some of these results are doubtful; see the notes after them.", "values": {"sites": {"Ni1": {"Vzz_1e21_V_per_m2": 0.34, "asymmetry": 0.0, "isotope": "61Ni", "quadrupole_coupling_size_MHz": 1.31, "highest_NQR_line_MHz": 0.656}, "Ni2": {"Vzz_1e21_V_per_m2": -1.17, "asymmetry": 0.13, "isotope": "61Ni", "quadrupole_coupling_size_MHz": 4.59, "highest_NQR_line_MHz": 2.3}, "Al1": {"Vzz_1e21_V_per_m2": 0.0}, "Al2": {"Vzz_1e21_V_per_m2": 0.0}, "B": {"Vzz_1e21_V_per_m2": 0.27, "asymmetry": 0.0, "Vzz_axis": "along ⟨100⟩", "isotope": "11B", "quadrupole_coupling_size_MHz": 0.265, "highest_NQR_line_MHz": 0.133}}}, "structure": {"cell": {"a": 10.381}, "sites": [["Ni", "32f", 0.3825, 0.3825, 0.3825], ["Ni", "48h", 0, 0.1691, 0.1691], ["Al", "4a", 0, 0, 0], ["Al", "8c", 0.25, 0.25, 0.25], ["B", "24e", 0.2741, 0, 0]], "relaxed_in": "r²SCAN", "starting_structure": "a calculated one from the Materials Project"}, "ground_state": {"method": "r²SCAN", "program": "our DFT code", "energy_above_hull_meV_per_atom": 0, "magnetic_order": "none"}, "notes_on_the_results": {"notes": ["Among the atoms of B, Vzz lies along 3 different directions.", "By Löwdin's projections, B's p orbital along the axis of Vzz holds 0.93 electrons, and the two across it 0.98 each on average. These counts move charge from anions to cations, so they compare only between sites with like neighbours, and to about 0.03 electron. In our tests an imbalance of under 0.2 electron followed the gradient poorly.", "The gradient at Ni1 and Ni2 is less sure than the known error says. In our repeats of gradients over 0.3 × 10²¹ V/m² that passed our other checks, our DFT code's and VASP's sizes differed by over a quarter at 17 of 48 sites of Ni and 12 of 44 of Ir, against 4% of all others.", "At Ni1 and Ni2, a coarser mesh of k-points may change the gradient by up to a quarter, or by 0.04 × 10²¹ V/m² where it is small."]}, "run_times": {"this_property": ["Our DFT code, r²SCAN single point with electric field gradients (29 atoms, 7×7×7 k-mesh): 11 s on 16 vCPUs (AMD EPYC).", "Our DFT code, r²SCAN single point with electric field gradients (29 atoms, 6×6×6 k-mesh): 21 s on 4 vCPUs (AMD EPYC).", "Our DFT code, r²SCAN single point (29 atoms, 7×7×7 k-mesh): 14 s on 16 vCPUs (AMD EPYC).", "Together these used 8.1 vCPU-minutes."]}}